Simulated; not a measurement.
{"formula": "InTeI", "space_group": "P2_1/c", "property": "band gap under pressure", "method": {"name": "r²SCAN+rVV10, from cells of slightly less and more volume with the shape and atoms relaxed, at 0 K", "program": "dft", "known_error": "In our tests of r²SCAN on nine mostly stiff crystals without moments, the gap's dE/d ln V was on average 1.0 eV from the measured one and its dE/dP 7 meV per GPa, though a soft crystal's error per GPa can be many times that."}, "notes": ["Its molecules, chains or layers are only weakly bound to one another, so the modulus, and any slope per GPa, is rough.", "The slopes leave out spin–orbit coupling, which can change them.", "The remaining notes are on the crystal's structure and ground state.", "The gap in r²SCAN+rVV10 is typically 20 to 30% too narrow, by our tests.", "With spin–orbit coupling a gap in r²SCAN+rVV10 is usually too narrow, so it needn't be nearer the real one than the gap without."], "values": {"gap_slope_with_pressure_meV_per_GPa": -109, "gap_slope_with_log_volume_eV": 1.44, "least_direct_gap_slope_with_log_volume_eV": 1.44, "hydrostatic_bulk_modulus_GPa": 13.2}, "structure": {"cell": {"a": 8.061, "b": 7.739, "c": 8.412, "beta": 116.94}, "sites": [["In", "4e", 0.0327, 0.1957, 0.3874], ["Te", "4e", 0.1921, 0.6384, 0.9348], ["I", "4e", 0.3362, 0.1101, 0.1004]], "relaxed_in": "r²SCAN+rVV10", "starting_structure": "a measured one from the Crystallography Open Database"}, "ground_state": {"method": "r²SCAN+rVV10", "program": "dft", "energy_above_hull_meV_per_atom": 0, "band_gap_eV": 1.96, "band_gap_with_spin_orbit_eV": 1.69, "magnetic_order": "none"}, "notes_on_the_results": {"notes": ["With 2% less and more volume (steps of 0.02 in ln V), and the shape and atoms relaxed, the pressure changes by +0.29 and −0.24 GPa, which is a bulk modulus of 13.2 GPa. Each 1% of volume changes a by 0.75%, b by 0.16% and c by 0.07%, and the angles too.", "The r²SCAN+rVV10 gap changes by −28 meV when squeezed and by +29 meV when stretched, so dE/d ln V is 1.44 eV and dE/dP is −108.7 meV per GPa.", "The gap stays direct, so the least direct gap has nearly the same slope."]}, "run_times": {"this_property": ["r²SCAN+rVV10 relaxation in a fixed cell, 9 runs (12 atoms, 90 k-points): from 16 s (3 steps) to 30 s (4 steps) on 16 vCPUs (AMD EPYC), summing to 3.6 min.", "r²SCAN+rVV10 single point with band energies, 3 runs (12 atoms, 3×3×3 k-mesh, bands at 36 k-points): 10 to 11 s each on 16 vCPUs (AMD EPYC), summing to 31 s.", "Together these used 65 vCPU-minutes."]}}